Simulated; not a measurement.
{"formula": "Zr4TiIn3", "space_group": "I4/mmm", "property": "Bader charges", "method": {"name": "r²SCAN, with Bader's analysis of the density", "program": "our DFT code", "known_error": "In our tests on over 100 crystals, our DFT code's and VASP's mean charges of an element differed by 0.01 e in the median, and by about 0.3 e at most, in perchlorates, where our DFT code's match a calculation with all the electrons."}, "notes": ["Sites are numbered by element in the order of the structure's list, and are given only where an element's atoms differ by 0.05 e or more.", "A Bader charge is not an oxidation state: in a salt it's usually smaller, and in an alloy it also counts how the atoms share the space.", "Our own script averages the atoms' charges, and gives any maximum of the density on a bond between two like atoms of a non-metal or metalloid to those atoms.", "Electrons between the atoms, as in an electride, count as an atom's unless the density has a maximum there.", "The remaining notes are on the crystal's structure and ground state.", "r²SCAN can give a metal moments that are too large, or that the real one lacks, and can choose the wrong order."], "values": {"mean_charges_e": {"Zr": 0.69, "Ti": 0.46, "In": -1.08}, "charges_of_unlike_sites_e": {"In1": -1.49, "In2": -0.87}, "mean_basin_volumes_Å3": {"Zr": 19.2, "Ti": 16.5, "In": 26.6}}, "structure": {"cell": {"a": 4.389, "c": 17.957}, "sites": [["Zr", "8g", 0, 0.5, 0.1221], ["Ti", "2a", 0, 0, 0], ["In", "2b", 0, 0, 0.5], ["In", "4e", 0, 0, 0.2502]], "relaxed_in": "r²SCAN", "starting_structure": "a calculated one from the Alexandria database"}, "ground_state": {"method": "r²SCAN", "program": "our DFT code", "energy_above_hull_meV_per_atom": 17, "magnetic_order": "antiferromagnetic"}, "run_times": {"this_property": ["Our DFT code, r²SCAN single point with Bader charges (16 atoms, 288 k-points, spin-polarised): 99 s on 16 vCPUs (AMD EPYC)."]}}